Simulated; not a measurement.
{"title": "A matched pair for the selective deposition of HfO₂: HfCp(NMe₂)₃, with SiMe₂(NMe₂)₂ as the inhibitor, on W(110) and on Si₃N₄", "precursor": "HfCp(NMe₂)₃ [(cyclopentadienyl)tris(dimethylamido)hafnium]", "inhibitor": "SiMe₂(NMe₂)₂ [bis(dimethylamino)dimethylsilane]", "co-reactant": "H₂O [water]", "series": ["Selective deposition: each precursor, after SiMe₂(NMe₂)₂ [bis(dimethylamino)dimethylsilane], on two surfaces. The first is bare W(110), and the second is amorphous Si₃N₄ with 4.3 NH₂ and 4.3 NH per nm²", "Selective deposition: HfCp(NMe₂)₃ [(cyclopentadienyl)tris(dimethylamido)hafnium], after each inhibitor, on two surfaces. The first is bare W(110), and the second is amorphous Si₃N₄ with 4.3 NH₂ and 4.3 NH per nm²"], "method": "Plane-wave PAW DFT, on periodic slabs. Learned potentials quenched any glass and proposed the poses and paths, and r²SCAN+rVV10 refined the lowest, so it gives the structures, bond lengths and charges. The other functionals' energies are single points on those structures, with hybrids only where the slab has a gap. A lower pose or path may exist, and only a few sorts of first reaction were searched. On a layer those were up to three sorts at what is left of the surface, and one attack on the inhibitor.", "known_errors": "Such calculations failed our test of whether they predict a measured selectivity. A kinetic rule, which we fixed beforehand, turned their energies into a call of growth on one surface, on the other, or with no selectivity. It was right for 22 of 50 published cases (44%), where always saying “no selectivity” is right for 25. Of the 25 selective cases it got 6 and had 3 backwards, and it called 9 of the other 25 selective. Where all the functionals agreed it was right for 19 of 38. On 24 further cases it got 11, as does that same guess. This tests the slabs, the energies and that rule together, and says nothing of any one energy's accuracy. The simpler comparisons of rates that are given here weren't tested themselves, and neither they nor the methods' agreement should be read as a forecast of whether or where a film grows. Each surface is one small, ideal patch, which is taken to stay as it is. A rate is that of the most reactive site that was found, however scarce, so a face with few such sites can seem as reactive as one with many. Steps, grain boundaries, dirt, later reactions, the precursor's decomposition in the gas and the growth of nuclei are left out, so a ratio of first steps' rates isn't a film's selectivity. This method's transition states missed our check against measurements: r²SCAN+rVV10 put 18 of 19, mostly of small molecules on silicon and metals, lower against the gas than experiments do, and was off by 0.38 eV on average (76% of their mean size, or 3.7 decades in a rate at 250 °C), and rev-vdW-DF2 by 0.30 eV (59%). A second check judged r²SCAN+rVV10's mean errors by pass marks that we fixed beforehand. Its measurements are mostly of small molecules, and its desorptions mostly of weakly bound ones, near 200 K. The 55 free-energy barriers to desorption from metals were 22% off, mostly too high, which passes, but is no better than guessing one value for all (rev-vdW-DF2 was 30% off, mostly too low, and misses). Without Au and Ag r²SCAN+rVV10's error is 32%, which would miss. The 31 on bare oxides and graphite were 18% off, which passes (rev-vdW-DF2 was 29% off, and misses). The 20 prefactors of desorption were 1.5 decades off, mostly too high, which only just passes, but is no better than guessing one value for all. The 16 free-energy barriers to a first reaction on metals were 26% off, mostly too low, which misses (rev-vdW-DF2 was 26% off, mostly too low, and misses). The 14 free-energy barriers to a layer's decomposition on metals were 51% off, mostly too high, which misses, and is no better than guessing one value for all (rev-vdW-DF2 was 50% off, and misses). The worst was four times too high, in a perfect layer that left its fragments no free site, and 3 more layers gave no value. The 10 chances that a precursor reacts at a collision were 4.2 decades off, too high in 8, which misses, and is no better than guessing one value for all (rev-vdW-DF2 was 4.0 decades off, too high in 8, and misses). About half of those references are our estimates from the dose that saturates a face, whereas the calculation is for its best site. The 12 chances that H₂ or CH₄ reacts at a collision with a metal were 1.6 decades off, too high in 12, which passes (rev-vdW-DF2 was 1.0 decades off, too high in 10, and passes). The 43 full layers' densities were 27% off, which misses. On metals the outcome was right for 42 of 43 molecules that react on heating, and 18 of 27 that leave whole, which misses. Another 5 of its slowest cases hadn't ended. No rate was checked for a precursor of Mo, Ru or Hf, on a native oxide, or for any precursor on a layer. The Si₃N₄ slab isn't in its lowest form. The values here count from the slab as it was prepared, unless they say otherwise.", "definitions": "Energies are electronic ones, in eV, with no zero-point term. A binding energy, a top and a reaction energy count from the surface and the molecule apart, and are negative where they lie lower. A reaction's top is its highest saddle, or what stands in for one, and its products may lie higher still. Its barrier is that top above the whole molecule's bound state, as it's given. No barrier was searched between that state and the gas or a path's start, so the desorption barrier is taken as the binding's size. A reaction's values are those of the site where its path was followed, and its product may lie lower at another. A table of the fastest reaction's rates takes each method's own fastest at each temperature. But on a layer each reaction's way in from the gas was followed too, and gives the top where it's the harder step. A layer's loss counts from the intact layer, with any co-reactant apart. It's that of one of the better-held molecules, so a weaker one may go sooner, and the last ones later. A method that has no value for it is given r²SCAN+rVV10's in the fates. Those and the uptakes are a freshly dosed layer's, before any co-reactant. A star marks what is bound to the surface, and ·H a molecule or ligand that has taken up a hydrogen.", "rates": {"about": "Rates are by transition-state theory, from each named method's energies on r²SCAN+rVV10's structures, with a value for each temperature. The spread is the range of the methods' logarithms. rev-vdW-DF2 and optB88-vdW are close kin, so their agreement shows little. Gases are ideal, with their translation, rigid rotation, symmetry number and spin. Calculated vibrations are r²SCAN+rVV10's harmonic ones, of the whole molecule and of the surface's light atoms that it engages. A small imaginary one counts as real, and any under 50 cm⁻¹ is raised to that. Estimated vibrations come from a rule of ours, which turns a gas's rigid motions into soft vibrations and is fitted to calculated ones, so their prefactors are only typical ones. On 919 calculated states, most of them outside that fit, it misses the free energy's thermal part by 12% on average (about 13-fold in a rate at 280 °C), and by far more with bulky ligands, so it's shifted to match a like calculated state where there is one. For a bulky precursor that is bonded or reacting on an insulator's layer, that shift instead comes from fits of ours to how tightly its structure is held, made on about 4,000 calculated states. With each face left out in turn, they miss those states' thermal part by 5% on average (about threefold in a rate at 250 °C). They're less sure in the most crowded states, and at a top that is no saddle. On a conductor's layer the same fits are used, and are less sure, since they were made on insulators. They're corrected there by half of their mean miss on the clean face, for that precursor or else for others. Every site is taken to cover 0.2 nm², to match the calculated one, to ignore its neighbours and to trap each molecule that strikes it while it's empty. Desorption follows from that by detailed balance. “At once” marks a constant over kT/h, about 10¹³ s⁻¹, where this theory fails and no spread is given. A reaction's rate is how fast an unreacted site is converted for good, if that were its only reaction. A product can fall back until its by-product leaves, or until a further step uses it up, which is assumed to take a second. Only the time that a site spends unreacted is counted, so a rate can exceed that step's. A layer's group that leaves as a molecule counts as lost only once it's in the gas. An H atom that splits off an arriving molecule on a metal is assumed not to return. The rate includes the wait for a molecule, so it can't exceed the collisions, and methods that all reach that limit may still differ on the barrier. Tunnelling, other conformers and a weakly bound molecule's free gliding are left out, so the spread isn't the whole error. These are single steps on an ideal face, and not rates of growth.", "celsius": [150, 250, 350], "pressures_Pa": {"precursor": 10, "inhibitor": 100, "co-reactant": 100}}, "surfaces": {"W(110)": {"is": "bare W(110)", "work_function_eV": {"r²SCAN+rVV10": 4.99}}, "Si₃N₄": {"is": "amorphous Si₃N₄ with 4.3 NH₂ and 4.3 NH per nm²", "note": "This is one patch of 1.2 nm² of one glass, whose sites differ from each other and from other patches'. Its top has tetrahedra that share an edge, which may be unusually reactive.", "slab's_band_edges_from_the_vacuum_eV": {"r²SCAN+rVV10": {"highest_filled": -4.53, "lowest_empty": -0.76}, "HSE06-D3(BJ)": {"highest_filled": -5.15, "lowest_empty": -0.75}}}}, "precursor_on_the_clean_surfaces": {"W(110)": {"cell": "1.13 nm², 64 atoms before the gas, 3×3 k-points and 510 eV", "doubts": ["Some of these results are doubtful; see the notes after them."], "whole_molecule": {"held_by": "3 bonds between its Hf and the face's W, 7 bonds between its C and the face's W and 2 bonds between its N and the face's W", "shortest_distances_Å": {"its Hf to the face's W": 2.91, "its C to the face's W": 2.22, "its N to the face's W": 2.3}, "its_most_stretched_bond": "Hf–C, by 90%", "bader_charge_of_the_bound_molecule_e": -1.34, "binding_energy_eV": {"r²SCAN+rVV10": -4.46, "rev-vdW-DF2": -3.85, "optB88-vdW": -3.6, "spread": "0.86 eV (19%)"}, "vibrations": "calculated", "desorption": {"log10_prefactor_per_second_at_250_C": 22.3, "log10_rate_constant_per_second": {"r²SCAN+rVV10": [-31.5, -21.2, -14.2], "rev-vdW-DF2": [-24.2, -15.3, -9.3], "optB88-vdW": [-21.2, -12.9, -7.2], "spread": [10.3, 8.3, 7.0]}}}, "fastest_reaction_by_r²SCAN+rVV10_at_250_C": {"equation": "HfCp(NMe₂)₃ → C₁₁H₂₂HfN₃* + H*, by C–H scission", "doubts": ["Its top is the highest structure on the lowest way through all that DFT's search calculated, and may be no true saddle.", "Some of these results are doubtful; see the notes after them."], "sort": "scission of one of its C–H bonds", "lengths_at_its_top_Å": {"C–H, parting": 1.48}, "bader_charge_of_the_gas's_atoms_at_its_end_e": -2.16, "barrier_eV": {"r²SCAN+rVV10": 0.51, "rev-vdW-DF2": 0.52, "optB88-vdW": 0.62, "spread": "0.11 eV (22%)"}, "vibrations": "calculated", "log10_prefactor_per_second_at_250_C": 12.9, "notes_on_the_results": {"doubts": ["An approximate top stands in for its transition state, so its rate is rough.", "On its path the molecule comes near its periodic image, so the values include that contact."]}}, "log10_rate_of_the_fastest_reaction_per_site_per_second": {"r²SCAN+rVV10": [4.1, 4.1, 4.0], "rev-vdW-DF2": [4.1, 4.1, 4.0], "optB88-vdW": [4.1, 4.1, 4.0], "spread": [0.0, 0.0, 0.0]}, "other_reactions": [{"equation": "HfCp(NMe₂)₃ → Hf(C₅H₅)(NMe₂)₂* + NMe₂*", "doubts": ["Some of these results are doubtful; see the notes after them."], "notes_on_the_results": {"doubts": ["On its path the molecule comes near its periodic image, so the values include that contact.", "Its reaction energy is that of a lower form of the product, to which no way was calculated."]}}, {"equation": "HfCp(NMe₂)₃ → Hf(NMe₂)₃* + C₅H₅*", "no_result": "DFT followed it, but its top, its product or its rate was unsound, so its values are left out. As calculated it wasn't clearly faster than those that are given, though it might be."}], "notes_on_the_results": {"doubts": ["The bound molecule comes within 2.2 Å of its periodic image, so its energy includes that contact.", "The bound molecule has a bond far longer than in the gas (Hf–C, by 90%), so it's only loosely called whole. Its binding, and the barriers that count from it, are those of a molecule that has already opened or partly come apart."]}}, "Si₃N₄": {"cell": "1.16 nm², 105 atoms before the gas, 1×1 k-points and 510 eV", "doubts": ["Some of these results are doubtful; see the notes after them."], "whole_molecule": {"held_by": "1 hydrogen bond between its N and the face's H", "shortest_distances_Å": {"its N to the face's H": 2.15}, "bader_charge_of_the_bound_molecule_e": 0.0, "binding_energy_eV": {"r²SCAN+rVV10": -1.09, "rev-vdW-DF2": -0.96, "optB88-vdW": -1.28, "HSE06-D3(BJ)": -1.22, "ωB97M-V": -1.21, "spread": "0.32 eV (29%)"}, "vibrations": "calculated", "desorption": {"log10_prefactor_per_second_at_250_C": 19.2, "log10_rate_constant_per_second": {"r²SCAN+rVV10": [7.5, 9.8, 11.3], "rev-vdW-DF2": [9.1, 11.1, 12.3], "optB88-vdW": [5.3, 8.0, 9.8], "HSE06-D3(BJ)": [6.1, 8.6, 10.3], "ωB97M-V": [6.1, 8.6, 10.3], "spread": [3.8, 3.1, 2.5]}}}, "fastest_reaction_by_r²SCAN+rVV10_at_250_C": {"equation": "N–H* + HfCp(NMe₂)₃ → N–Hf(C₅H₅)(NMe₂)₂* + HNMe₂", "sort": "exchange of its NMe₂ with the face's N–H", "lengths_at_its_top_Å": {"N–H, parting": 1.25, "H–N, forming": 1.35, "Hf–N, forming": 2.56}, "barrier_eV": {"r²SCAN+rVV10": 0.61, "rev-vdW-DF2": 0.66, "optB88-vdW": 0.67, "HSE06-D3(BJ)": 0.62, "ωB97M-V": 0.67, "spread": "0.06 eV (10%)"}, "reaction_energy_with_the_by_product_in_the_gas_eV": {"r²SCAN+rVV10": -0.83, "rev-vdW-DF2": -0.72, "optB88-vdW": -0.96, "HSE06-D3(BJ)": -1.06, "ωB97M-V": -1.0, "spread": "0.34 eV (41%)"}, "desorption_barrier_of_the_by_product_eV": {"r²SCAN+rVV10": 0.34, "rev-vdW-DF2": 0.2, "optB88-vdW": 0.33, "HSE06-D3(BJ)": 0.26, "ωB97M-V": 0.4, "spread": "0.20 eV (59%)"}, "vibrations": "calculated", "log10_prefactor_per_second_at_250_C": 11.1}, "log10_rate_of_the_fastest_reaction_per_site_per_second": {"r²SCAN+rVV10": [1.5, 0.4, -0.4], "rev-vdW-DF2": [-0.6, -1.3, -1.8], "optB88-vdW": [3.0, 1.6, 0.7], "HSE06-D3(BJ)": [2.8, 1.5, 0.6], "ωB97M-V": [2.2, 1.0, 0.2], "spread": [3.6, 2.9, 2.5]}, "other_reactions": [{"equation": "N–H* + HfCp(NMe₂)₃ → N–Hf(NMe₂)₃* + CpH", "doubts": ["Some of these results are doubtful; see the notes after them."], "r²SCAN+rVV10": {"reaction_energy_with_the_by_product_in_the_gas_eV": -0.12}, "notes_on_the_results": {"doubts": ["On its path the molecule comes near its periodic image, so the values include that contact."]}}, {"equation": "HfCp(NMe₂)₃ → HfC₁₁H₂₃N₃*, with new covalent bonds", "no_result": "DFT followed it, but its top, its product or its rate was unsound, so its values are left out. As calculated it wasn't clearly faster than those that are given, though it might be."}], "notes_on_the_results": {"doubts": ["The search for poses also met a reacted state at about -1.5 eV in r²SCAN+rVV10, below the bound molecule and every product on the surface that is given. No path to it is given, so the molecule may be held more firmly than these values and rates suggest."]}}}, "inhibitor_on_the_clean_surfaces": {"W(110)": {"cell": "1.13 nm², 64 atoms before the gas, 3×3 k-points and 510 eV", "whole_molecule": {"held_by": "2 bonds between its N and the face's W", "shortest_distances_Å": {"its N to the face's W": 2.38}, "its_most_stretched_bond": "Si–N, by 5%", "bader_charge_of_the_bound_molecule_e": -0.11, "binding_energy_eV": {"r²SCAN+rVV10": -1.95, "rev-vdW-DF2": -1.6, "optB88-vdW": -1.61, "spread": "0.35 eV (18%)"}, "vibrations": "calculated", "desorption": {"log10_prefactor_per_second_at_250_C": 20.9, "log10_rate_constant_per_second": {"r²SCAN+rVV10": [-1.4, 2.9, 5.7], "rev-vdW-DF2": [2.7, 6.2, 8.5], "optB88-vdW": [2.5, 6.1, 8.4], "spread": [4.1, 3.3, 2.8]}}}, "fastest_reaction_by_r²SCAN+rVV10_at_250_C": {"equation": "SiMe₂(NMe₂)₂ → C₆H₁₇N₂Si* + H*, by C–H scission", "sort": "scission of one of its C–H bonds", "lengths_at_its_top_Å": {"C–H, parting": 1.41}, "bader_charge_of_the_gas's_atoms_at_its_end_e": -0.96, "barrier_eV": {"r²SCAN+rVV10": 0.21, "rev-vdW-DF2": 0.23, "optB88-vdW": 0.34, "spread": "0.13 eV (62%)"}, "top_eV": {"r²SCAN+rVV10": -1.74, "rev-vdW-DF2": -1.37, "optB88-vdW": -1.27, "spread": "0.47 eV (27%)"}, "vibrations": "calculated and estimated", "log10_prefactor_per_second_at_250_C": 12.4}, "log10_rate_of_the_fastest_reaction_per_site_per_second": {"r²SCAN+rVV10": [5.3, 5.3, 5.2], "rev-vdW-DF2": [5.3, 5.3, 5.2], "optB88-vdW": [5.3, 5.3, 5.2], "spread": [0.0, 0.0, 0.0]}, "other_reactions": [{"equation": "SiMe₂(NMe₂)₂ → SiMe₂(NMe₂)* + NMe₂*", "doubts": ["Some of these results are doubtful; see the notes after them."], "r²SCAN+rVV10": {"top_eV": -1.76}, "notes_on_the_results": {"doubts": ["On its path the molecule comes near its periodic image, so the values include that contact.", "Its reaction energy is that of a lower form of the product, to which no way was calculated."]}}]}, "Si₃N₄": {"cell": "1.16 nm², 105 atoms before the gas, 1×1 k-points and 510 eV", "whole_molecule": {"held_by": "1 hydrogen bond between its N and the face's H", "shortest_distances_Å": {"its N to the face's H": 2.31}, "bader_charge_of_the_bound_molecule_e": 0.0, "binding_energy_eV": {"r²SCAN+rVV10": -0.75, "rev-vdW-DF2": -0.66, "optB88-vdW": -0.92, "HSE06-D3(BJ)": -0.81, "ωB97M-V": -0.87, "spread": "0.26 eV (35%)"}, "vibrations": "calculated", "desorption": {"log10_prefactor_per_second_at_250_C": 18.2, "log10_rate_constant_per_second": {"r²SCAN+rVV10": [10.6, 12.0, 13.0], "rev-vdW-DF2": [11.7, 12.9, "at once"], "optB88-vdW": [8.6, 10.4, 11.7], "HSE06-D3(BJ)": [9.9, 11.5, 12.5], "ωB97M-V": [9.2, 11.0, 12.1], "spread": [3.1, 2.5, null]}}}, "fastest_reaction_by_r²SCAN+rVV10_at_250_C": {"equation": "N–H* + SiMe₂(NMe₂)₂ → N–SiMe₂(NMe₂)* + HNMe₂", "sort": "exchange of its NMe₂ with the face's N–H", "lengths_at_its_top_Å": {"N–H, parting": 1.69, "H–N, forming": 1.07, "Si–N, forming": 2.45}, "barrier_eV": {"r²SCAN+rVV10": 1.43, "rev-vdW-DF2": 1.38, "optB88-vdW": 1.43, "HSE06-D3(BJ)": 1.43, "ωB97M-V": 1.49, "spread": "0.11 eV (8%)"}, "top_eV": {"r²SCAN+rVV10": 0.68, "rev-vdW-DF2": 0.72, "optB88-vdW": 0.5, "HSE06-D3(BJ)": 0.61, "ωB97M-V": 0.62, "spread": "0.22 eV (32%)"}, "reaction_energy_with_the_by_product_in_the_gas_eV": {"r²SCAN+rVV10": -0.47, "rev-vdW-DF2": -0.41, "optB88-vdW": -0.56, "HSE06-D3(BJ)": -0.62, "ωB97M-V": -0.55, "spread": "0.21 eV (45%)"}, "desorption_barrier_of_the_by_product_eV": {"r²SCAN+rVV10": 0.43, "rev-vdW-DF2": 0.41, "optB88-vdW": 0.52, "HSE06-D3(BJ)": 0.48, "ωB97M-V": 0.45, "spread": "0.11 eV (26%)"}, "vibrations": "calculated", "log10_prefactor_per_second_at_250_C": 11.3}, "log10_rate_of_the_fastest_reaction_per_site_per_second": {"r²SCAN+rVV10": [-10.9, -9.2, -8.0], "rev-vdW-DF2": [-11.4, -9.6, -8.3], "optB88-vdW": [-8.8, -7.5, -6.6], "HSE06-D3(BJ)": [-10.1, -8.6, -7.5], "ωB97M-V": [-10.3, -8.7, -7.6], "spread": [2.6, 2.1, 1.7]}}}, "inhibitor_layers": {"W(110)": {"form": "a layer of SiC₄H₁₂N and C₂H₆N from SiMe₂(NMe₂)₂, held by Si–W and N–W bonds (SiMe₂(NMe₂)₂ → SiC₄H₁₂N* + C₂H₆N*)", "molecules_in_the_cell": 2, "molecules_per_nm2": 1.3, "height_Å": 4.6, "bonds_to_the_face_of_its_largest_fragment": {"Si–W": {"for_each_molecule": 2.0, "mean_Å": 2.73}, "N–W": {"for_each_molecule": 1.0, "mean_Å": 2.28}}, "share_of_the_face_hidden_from_above": 0.83, "widest_opening_from_above_Å": 2.0, "widest_opening_with_one_missing_Å": 6.2, "energy_of_adding_the_first_eV": {"r²SCAN+rVV10": -3.34, "rev-vdW-DF2": -3.0, "optB88-vdW": -2.93, "spread": "0.41 eV (12%)"}, "loss_by_heat": {"equation": "C₄H₁₂NSi* → CH₃* + C₃H₉NSi*", "doubts": ["Only the scission of one of each molecule's Si–C bonds was searched. Its other bonds may part far sooner.", "Some of these results are doubtful; see the notes after them."], "top_eV": {"r²SCAN+rVV10": 0.74, "rev-vdW-DF2": 0.73, "optB88-vdW": 0.76, "spread": "0.03 eV (4%)"}, "reaction_energy_eV": {"r²SCAN+rVV10": 0.48, "rev-vdW-DF2": 0.46, "optB88-vdW": 0.49, "spread": "0.03 eV (6%)"}, "vibrations": "calculated and estimated", "log10_rate_of_crossing_its_top_per_molecule_per_second": {"r²SCAN+rVV10": [4.2, 5.9, 7.0], "rev-vdW-DF2": [4.4, 6.0, 7.1], "optB88-vdW": [4.0, 5.7, 6.9], "spread": [0.4, 0.3, 0.2]}, "notes_on_the_results": {"doubts": ["By r²SCAN+rVV10 at 250 °C its product mostly falls back, so its rate of crossing is an upper limit on its decomposing by this path.", "In C₄H₁₂NSi* → CH₃* + C₃H₉NSi* nothing was followed to the gas. Its products lie where the path ended, which may be far above their lowest places. So the molecule may decompose nearly as fast as it crosses that top."]}}, "loss_by_H₂O": {"equation": "C₄H₁₂NSi* + H₂O → C₄H₁₃NOSi + H*", "doubts": ["Some of these results are doubtful; see the notes after them."], "top_eV": {"r²SCAN+rVV10": -0.08, "rev-vdW-DF2": 0.04, "optB88-vdW": 0.07, "spread": "0.15 eV"}, "reaction_energy_with_the_by_product_in_the_gas_eV": {"r²SCAN+rVV10": 0.48, "rev-vdW-DF2": 0.45, "optB88-vdW": 0.45, "spread": "0.03 eV (6%)"}, "vibrations": "calculated", "log10_rate_per_molecule_per_second": {"r²SCAN+rVV10": [-5.7, -0.9, 2.3], "rev-vdW-DF2": [-2.1, 1.9, 2.4], "optB88-vdW": [-2.4, 1.7, 2.1], "spread": [3.6, 2.8, 0.3]}, "notes_on_the_results": {"doubts": ["Its path passes through a minimum at -1.71 eV in r²SCAN+rVV10, and its rate includes the wait there, with another state's vibrations standing in for that minimum's.", "The layer is crowded, in that its weakest molecule gains 0.4 eV less than a lone one in r²SCAN+rVV10. Any one molecule's loss can relieve that, so a fast loss may only thin the layer."]}}}, "Si₃N₄": {"no_layer": "No layer was built, since by r²SCAN+rVV10 the whole molecule leaves within a second even at 100 °C, and no reaction that was found would leave a lasting product within an hour at 1 kPa and up to 400 °C."}}, "precursor_on_a_full_layer": {"W(110)": {"note": "These take the layer as given, though r²SCAN+rVV10 doesn't show it to stay at 150 or 250 or 350 °C.", "cell": "1.48 nm², with 138 atoms in the slab and its layer, 2×2 k-points and a cutoff of 510 eV", "not_searched": ["The clean face's reaction HfCp(NMe₂)₃ → Hf(NMe₂)₃* + C₅H₅* wasn't searched here."], "whole_molecule": {"held_by": "no bond or hydrogen bond, going by distances", "shortest_distances_Å": {"its H to an inhibitor's H": 2.13}, "height_of_its_Hf_above_the_undisturbed_layer's_highest_heavy_atom_Å": 3.3, "bader_charge_of_the_bound_molecule_e": -0.01, "binding_energy_eV": {"r²SCAN+rVV10": -0.76, "rev-vdW-DF2": -0.62, "optB88-vdW": -0.9, "spread": "0.28 eV (37%)"}, "vibrations": "estimated", "desorption": {"log10_prefactor_per_second_at_250_C": 19.1, "log10_rate_constant_per_second": {"r²SCAN+rVV10": [11.4, 12.9, "at once"], "rev-vdW-DF2": ["at once", "at once", "at once"], "optB88-vdW": [9.8, 11.6, 12.8]}}}, "fastest_reaction_by_r²SCAN+rVV10_at_250_C": {"equation": "HfCp(NMe₂)₃ → C₁₁H₂₂HfN₃* + H*, by C–H scission", "doubts": ["Some of these results are doubtful; see the notes after them."], "sort": "scission of one of its C–H bonds", "lengths_at_its_top_Å": {"C–H, parting": 1.47}, "barrier_eV": {"r²SCAN+rVV10": 1.45, "rev-vdW-DF2": 1.55, "optB88-vdW": 1.57, "spread": "0.12 eV (8%)"}, "top_eV": {"r²SCAN+rVV10": 0.69, "rev-vdW-DF2": 0.93, "optB88-vdW": 0.68, "spread": "0.25 eV (36%)"}, "reaction_energy_eV": {"r²SCAN+rVV10": -0.36, "rev-vdW-DF2": 0.07, "optB88-vdW": -0.11, "spread": "0.43 eV (119%)"}, "vibrations": "estimated", "log10_prefactor_per_second_at_250_C": 12.2, "notes_on_the_results": {"doubts": ["By r²SCAN+rVV10 at 250 °C its H could return within a second, so its rate holds only if that H is carried off.", "The search moved inhibitors by up to 2.5 Å across the face, and the energies include that. No barrier to those moves was calculated, so the layer may block more than this shows."]}}, "log10_rate_of_the_fastest_reaction_per_site_per_second": {"r²SCAN+rVV10": [-9.8, -8.5, -7.6], "rev-vdW-DF2": [-12.6, -10.8, -9.5], "optB88-vdW": [-9.6, -8.4, -7.5], "spread": [3.0, 2.4, 2.0]}, "other_reactions": [{"equation": "HfCp(NMe₂)₃ → Hf(C₅H₅)(NMe₂)₂* + NMe₂*", "doubts": ["Some of these results are doubtful; see the notes after them."], "r²SCAN+rVV10": {"top_eV": 2.12, "reaction_energy_eV": 0.97}, "notes_on_the_results": {"doubts": ["Its saddle wasn't followed down to the reactants and the products.", "Its product is a lower form that another search met, perhaps at another place, and no path to that form was searched.", "The search moved inhibitors by up to 2.5 Å across the face, and the energies include that. No barrier to those moves was calculated, so the layer may block more than this shows."]}}]}}, "precursor_on_a_layer_with_one_molecule_missing": {"W(110)": {"note": "These take the layer as given, though r²SCAN+rVV10 doesn't show it to stay at 150 or 250 or 350 °C.", "cell": "1.48 nm², with 111 atoms in the slab and its layer, 2×2 k-points and a cutoff of 510 eV", "not_searched": ["No further reaction was searched, since in the learned potential the precursor reacts freely with the face itself."], "whole_molecule": {"held_by": "bonding of its C to the face's W", "shortest_distances_Å": {"its C to the face's W": 2.14}, "height_of_its_Hf_above_the_undisturbed_layer's_highest_heavy_atom_Å": 0.8, "bader_charge_of_the_bound_molecule_e": -1.04, "binding_energy_eV": {"r²SCAN+rVV10": -2.18, "rev-vdW-DF2": -1.8, "optB88-vdW": -1.78, "spread": "0.40 eV (18%)"}, "vibrations": "estimated", "desorption": {"log10_prefactor_per_second_at_250_C": 20.7, "log10_rate_constant_per_second": {"r²SCAN+rVV10": [-5.8, -0.7, 2.7], "rev-vdW-DF2": [-1.2, 3.0, 5.8], "optB88-vdW": [-1.0, 3.1, 5.9], "spread": [4.8, 3.8, 3.2]}}}, "fastest_reaction_by_r²SCAN+rVV10_at_250_C": {"equation": "HfCp(NMe₂)₃ → C₁₁H₂₂HfN₃* + H*, by C–H scission", "doubts": ["Some of these results are doubtful; see the notes after them."], "sort": "scission of one of its C–H bonds", "lengths_at_its_top_Å": {"C–H, parting": 1.53}, "barrier_eV": {"r²SCAN+rVV10": 0.51, "rev-vdW-DF2": 0.49, "optB88-vdW": 0.5, "spread": "0.02 eV (4%)"}, "top_eV": {"r²SCAN+rVV10": -1.67, "rev-vdW-DF2": -1.31, "optB88-vdW": -1.29, "spread": "0.38 eV (23%)"}, "reaction_energy_eV": {"r²SCAN+rVV10": -3.11, "rev-vdW-DF2": -2.54, "optB88-vdW": -2.45, "spread": "0.66 eV (21%)"}, "vibrations": "estimated", "log10_prefactor_per_second_at_250_C": 13.9, "notes_on_the_results": {"doubts": ["Its saddle wasn't followed down to the reactants and the products.", "Its product is a lower form that another search met, perhaps at another place, and no path to that form was searched."]}}, "log10_rate_of_the_fastest_reaction_per_site_per_second": {"r²SCAN+rVV10": [4.1, 4.1, 4.0], "rev-vdW-DF2": [4.1, 4.1, 4.0], "optB88-vdW": [4.1, 4.1, 4.0], "spread": [0.0, 0.0, 0.0]}}}, "comparison": {"about": "These are calculated steps on ideal slabs, and no forecast of whether or where a film grows, even where the methods agree. A rule that we built on such steps called 22 of 50 published cases of selective deposition rightly (44%), where always saying “no selectivity” gets 25. What follows comes from the same states as the rates above. The precursor's uptake is how often an empty site gains it for at least a second. Where the bound molecule stays that long, every collision is assumed to count, less any that a calculated saddle before that state turns back. Otherwise it's the collisions times the chance of its likeliest reaction that leaves its central atom there. It has a range where a product can fall back or carry that atom off, or where the whole molecule, if it ignored its neighbours, would fill most sites but leaves within a second, as the further step that uses that state up takes a second or no time. Where r²SCAN+rVV10 has a by-product leave within that second, its calculated exit is the further step, and gives no range. By our own criterion the inhibitor stays where a lone molecule takes the layer's form within 100 s at 100 Pa, and then can't return to the gas within a second. A form that loses an H to a metal, or an acidic one to a bare metallic nitride's N or a metal's adsorbed O (whose hop to the metal is assumed), stays instead unless it's over 0.2 eV uphill in free energy, with that H adsorbed or gone as H₂ at 0.1 Pa, and always where we lack the H's energy. The layer is then taken to be complete, unless heat removes one of its molecules, or takes one over the top of a scission on a metal (other than a β hydrogen's), within a second, which may only thin it, and the precursor then has no rate. Nor has it where a form that wouldn't last crosses such a top, or loses one of two fragments other than H, sooner than it returns to the gas. Otherwise, where no form stays the surface is taken to be clean, though a few molecules may still break there, and where only another form does, whose layer wasn't calculated, the precursor has no rate. A layer is full by our own cut-off on what a further molecule gains, and a missing molecule's site is as it was before the inhibitor came. Further bonds, cross-links and reactions of a molecule's leftover ligands are left out, and only a few sorts of loss were searched. A form that has given off a by-product is assumed not to return, though on a hydroxylated oxide it might, by taking a neighbouring OH's proton.", "the_inhibitor's_fate": {"W(110)": {"note": "These leave out a possible way of decomposing, which wasn't searched.", "r²SCAN+rVV10": ["thins or decomposes", "thins or decomposes", "thins or decomposes"], "rev-vdW-DF2": ["thins or decomposes", "thins or decomposes", "thins or decomposes"], "optB88-vdW": ["thins or decomposes", "thins or decomposes", "thins or decomposes"]}, "Si₃N₄": {"r²SCAN+rVV10": ["reacts too slowly to stay", "reacts too slowly to stay", "reacts too slowly to stay"], "rev-vdW-DF2": ["reacts too slowly to stay", "reacts too slowly to stay", "reacts too slowly to stay"], "optB88-vdW": ["reacts too slowly to stay", "reacts too slowly to stay", "reacts too slowly to stay"], "HSE06-D3(BJ)": ["reacts too slowly to stay", "reacts too slowly to stay", "reacts too slowly to stay"], "ωB97M-V": ["reacts too slowly to stay", "reacts too slowly to stay", "reacts too slowly to stay"]}}, "log10_of_the_precursor's_uptake_on_W(110)_over_that_on_Si₃N₄": {"without the inhibitor": {"r²SCAN+rVV10": [2.6, 3.7, 4.4], "rev-vdW-DF2": [4.7, 5.4, 5.8], "optB88-vdW": [1.1, 2.4, 3.3], "spread": [3.6, 3.0, 2.5]}}, "at_250_C": {"the inhibitor": "By r²SCAN+rVV10, on W(110) the inhibitor thins or decomposes, and on Si₃N₄ it reacts too slowly to stay. On W(110) heat breaks up a better-held molecule of the layer in very roughly 10^-6 s (C₄H₁₂NSi* → CH₃* + C₃H₉NSi*, +0.5 eV), though its fragments may rejoin. What that leaves can differ from the calculated gap. On W(110) H₂O removes a better-held molecule of the layer in about 10^1 s (C₄H₁₂NSi* + H₂O → C₄H₁₃NOSi + H*, +0.5 eV), which may only thin it, as it's crowded. What that leaves can differ from the calculated gap.", "without the inhibitor": "By r²SCAN+rVV10, on W(110) the precursor binds by 4.5 eV and stays, and is assumed to be taken up at every collision, which is an upper limit, as any barrier on its way in is left out. On W(110) its bound state already has a bond far longer than in the gas, and so is partly reacted. On Si₃N₄ the precursor is taken up by reacting (N–H* + HfCp(NMe₂)₃ → N–Hf(C₅H₅)(NMe₂)₂* + HNMe₂), at about 10^0 s⁻¹. On Si₃N₄ a reaction whose path wasn't found could be faster. Its calculated uptake is at least tenfold faster on W(110) by all 3 methods. It's over 1 s⁻¹ on both by r²SCAN+rVV10 and optB88-vdW."}}, "run_times": {"about": "Measured hours of all the calculations that this pair draws on, most of which other records share. A card is a GPU.", "programs": ["dft", "dft", "PET-MAD-S 1.6.0", "simple-dftd3 1.7"], "r²SCAN+rVV10": {"core_hours": 1750.57, "card_hours": 0.26}, "rev-vdW-DF2": {"core_hours": 150.43}, "optB88-vdW": {"core_hours": 158.37}, "HSE06-D3(BJ)": {"core_hours": 1.15, "card_hours": 0.08}, "ωB97M-V": {"core_hours": 2.32, "card_hours": 0.14}, "searches, and other runs": {"core_hours": 485.06, "card_hours": 0.17}}}